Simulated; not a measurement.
{"formula": "Sr2Co(PO4)2", "space_group": "P2_1/c", "property": "surface energy and band edges", "of": {"face": "(1 0 0)", "terminations": ["SrO, with O at 0.98 Å beneath it as cut", "O, with Sr at 0.29 Å beneath it as cut"]}, "method": {"name": "r²SCAN+U (U = 2.3 eV on Co) on a slab, with HSE06 for the band edges that are marked so", "program": "dft", "known_error": "Magnets with a gap are untested, and on ten faces of other crystals ionisation energies were on average 0.8 eV too low in r²SCAN and 0.4 eV off in HSE06, and up to 1.7 and 1.1 too low. No slab in those tests had a U."}, "notes": ["The slab was started in the crystal's magnetic order, and no other was tried at the face.", "The band edges are the crystal's own, and leave out the face's states in the gap, which either side may hold.", "The moments are sizes, for each element's outermost atoms, however deep those lie. Each is within a sphere whose radius is about 0.4 of its atom's shortest bond, so a change in that bond at the face changes the value by that alone.", "The cut breaks 15.4 Sr–O (2.59 to 2.79 Å) and 4.4 Co–O (2.08 to 2.11 Å) bonds per nm², for the two new faces together.", "The slab's two sides differ, so its energy and stress are their means, and any pair of numbers is in the order of the terminations.", "The slab is bare and stoichiometric. A learned potential (PET-OMat) chose its cut and starting positions, from which r²SCAN+U relaxed it, with its middle held. A reconstruction may have been missed.", "The remaining notes are on the crystal's structure and ground state.", "In our tests on oxides, the gap in r²SCAN with a U missed measured ones by 0.5 eV on average, and was about as often too wide as too narrow.", "r²SCAN+U can choose the wrong magnetic order, or give one to a crystal that really has none."], "caution": "Some of these results are doubtful; see the notes after them.", "values": {"mean_surface_energy_J_per_m2": 0.75, "ionisation_energy_eV": [5.59, 5.5], "electron_affinity_eV": [1.8, 1.7], "ionisation_energy_hse06_eV": [6.13, 6.04], "electron_affinity_hse06_eV": [1.2, 1.11], "filled_surface_states_above_valence_top_eV": 0.19, "empty_surface_states_below_conduction_bottom_eV": 0.2, "mean_tensile_surface_stress_averaged_over_directions_N_per_m": -0.2, "outer_atoms_move_out_from_slab_middle_A": [{"Sr": -0.3, "O": 0.17}, {"O": 0.03}], "moment_within_spheres_of_topmost_atoms_μB": [{"Co": 2.54}, {"Co": 2.53}], "their_moment_within_spheres_in_the_crystal_μB": [{"Co": 2.6}, {"Co": 2.62}]}, "structure": {"cell": {"a": 11.716, "b": 10.018, "c": 9.068, "beta": 97.35}, "sites": [["Sr", "4e", 0.1515, 0.1497, 0.6677], ["Sr", "4e", 0.1896, 0.728, 0.3376], ["Sr", "4e", 0.4946, 0.6139, 0.6965], ["Co", "2a", 0, 0, 0], ["Co", "4e", 0.3239, 0.1092, 0.3734], ["P", "4e", 0.0417, 0.0699, 0.2928], ["P", "4e", 0.2868, 0.0729, 0.9903], ["P", "4e", 0.3737, 0.6032, 0.0645], ["O", "4e", 0.0207, 0.1549, 0.1452], ["O", "4e", 0.0576, 0.575, 0.7393], ["O", "4e", 0.0657, 0.5843, 0.1296], ["O", "4e", 0.1485, 0.124, 0.3898], ["O", "4e", 0.165, 0.0199, 0.9318], ["O", "4e", 0.2951, 0.7106, 0.1154], ["O", "4e", 0.2918, 0.1281, 0.1478], ["O", "4e", 0.3161, 0.1864, 0.8848], ["O", "4e", 0.3412, 0.0414, 0.6041], ["O", "4e", 0.3605, 0.6043, 0.8913], ["O", "4e", 0.3735, 0.5389, 0.4723], ["O", "4e", 0.5022, 0.132, 0.3637]], "relaxed_in": "r²SCAN+U (U = 2.3 eV on Co)", "starting_structure": "a measured one from the Crystallography Open Database", "slab": {"atoms": 156, "thickness_A": 23.2, "surface_cell": {"a": 9.07, "b": 10.02, "gamma": 90.0}}}, "ground_state": {"method": "r²SCAN+U", "program": "dft", "energy_above_hull_meV_per_atom": 0, "magnetic_order": "ferrimagnetic", "kind_of_order_is_decided_in_this_method": false}, "notes_on_the_results": {"notes": ["Relaxing moves O atoms by up to 1.0 Å, so the values are of a face that has rearranged, and may no longer end as it was cut.", "In HSE06 the crystal and the slab may have their open shells in different states, so its band edges are less sure.", "In the slab's middle, the orbitals that have a U started from the crystal's own filling. Near its faces they went on from a thinner slab's, which had started from that too. The free atoms were slightly shaken. Some or all of the outer Co ions ended in another filling than the crystal's. The outer ions' other fillings weren't searched, and one may lie lower.", "Another cut of this face gives 0.83 J/m².", "The remaining notes are on the crystal's structure and ground state.", "The magnetic order is undecided, since the lowest states are too close to rank with confidence."]}, "run_times": {"this_property": ["The learned potential PET-OMat, first guess at the structure, which DFT may not use (78 atoms): 17 s on 4 vCPUs (AMD EPYC).", "The learned potential PET-OMat, screening and relaxations of candidate slabs, 5 runs: from 9 s (at most 96 atoms) to 25 min (at most 200 atoms, 9 faces) on 16 vCPUs (AMD EPYC), summing to 42 min.", "r²SCAN+U relaxation in a fixed cell, 10 runs (spin-polarised): from 2.1 min (78 atoms, 4 k-points, cell with vacuum, 7 steps) to 18 min (156 atoms, 4 k-points, cell with vacuum, 17 steps) on 16 vCPUs, summing to 71 min.", "r²SCAN+U relaxation in a fixed cell (234 atoms, 4 k-points, spin-polarised, cell with vacuum, 14 steps): 25 min on 32 vCPUs (Intel Xeon).", "r²SCAN+U single point, 17 runs (spin-polarised): from 48 s (78 atoms, 4 k-points, cell with vacuum) to 14 min (234 atoms, 4 k-points, cell with vacuum) on 16 vCPUs, summing to 75 min.", "r²SCAN+U single point (234 atoms, 24 k-points, spin-polarised, cell with vacuum): 44 min on 32 vCPUs (AMD EPYC).", "r²SCAN+U single point with band energies, 6 runs (spin-polarised): from 29 s (78 atoms, 6 k-points, bands at 1 k-point) to 28 min (234 atoms, 6 k-points, bands at 14 k-points, cell with vacuum) on 16 vCPUs, summing to 69 min.", "HSE06 single point with band energies (78 atoms, 4 k-points, bands at 4 k-points, spin-polarised): 3.0 min on 32 vCPUs (AMD EPYC).", "HSE06 single point, 3 runs (4 k-points, spin-polarised, cell with vacuum): from 2.2 h (78 atoms) to 11 h (156 atoms) on 32 vCPUs, summing to 16 h.", "Together these used 609 vCPU-hours.", "These runs were for 5 cuts of its faces together."]}}